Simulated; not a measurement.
{"formula": "La4Ni3O10", "space_group": "I4/mmm", "property": "surface energy and work function", "of": {"face": "(0 0 1)", "terminations": ["O, with La at 0.52 Å, NiO2 at 2.18 Å and LaO at 4.18 Å beneath it as cut", "O, with La at 0.49 Å, NiO2 at 2.14 Å and LaO at 4.13 Å beneath it as cut"]}, "method": {"name": "r²SCAN on a slab", "program": "dft", "known_error": "In our r²SCAN tests on four faces of Fe and Ni, work functions were 0.25 to 1.0 eV too low, and Fe's mean surface energy matched measurement; other magnets' are untested."}, "notes": ["The slab was started in the crystal's magnetic order, and no other was tried at the face.", "The surface stress is rough: in our test on one face of a metal, it went from 0.8 to 1.9 N/m with the mesh and the thickness.", "The moments are sizes, for each element's outermost atoms, however deep those lie. Each is within a sphere whose radius is about 0.4 of its atom's shortest bond, so a change in that bond at the face changes the value by that alone.", "The cut breaks 13.6 La–O (2.37 to 2.40 Å) bonds per nm², for the two new faces together.", "The slab's two sides differ, so its energy and stress are their means, and any pair of numbers is in the order of the terminations.", "In r²SCAN+U (U = 2.4 eV on Ni) the crystal is a metal. Here it's relaxed and cut without the U, since our slabs can't be started from the orbitals that it fills with one. The slab's d or f electrons may still have settled in other orbitals than the crystal's, which isn't checked directly.", "The slab's atoms weren't shaken in DFT, so any distortion that orders the orbitals at the face may have been missed. In our tests with a U on six faces whose ions have a choice of orbitals, shaking lowered two surface energies, by 12 and 23%.", "The slab is bare and stoichiometric. A learned potential (PET-OMat) chose its cut and starting positions, from which r²SCAN relaxed it, with its middle held. A reconstruction may have been missed, and no other thickness was tried.", "The remaining notes are on the crystal's structure and ground state.", "A measured crystal that otherwise matches it is reported with a distortion to a lower symmetry, which the calculated one lacks.", "A real form can lie above another if it is made at high pressure or temperature. DFT can also misrank two forms, as r²SCAN puts rutile above anatase, and hcp Co above bcc.", "Without a U, r²SCAN can turn an insulating oxide or halide with moments into a metal.", "r²SCAN can give a metal moments that are too large, or that the real one lacks, and can choose the wrong order."], "caution": "The crystal's structure or ground state is in some doubt; see the notes after the results.", "structure": {"cell": {"a": 3.83, "c": 27.941}, "sites": [["La", "4e", 0, 0, 0.3018], ["La", "4e", 0, 0, 0.433], ["Ni", "2a", 0, 0, 0], ["Ni", "4e", 0, 0, 0.1393], ["O", "4c", 0, 0.5, 0], ["O", "4e", 0, 0, 0.0681], ["O", "4e", 0, 0, 0.2163], ["O", "8g", 0, 0.5, 0.1389]], "relaxed_in": "r²SCAN", "starting_structure": "a calculated one from the Materials Project", "slab": {"atoms": 17, "thickness_A": 14.0, "surface_cell": {"a": 3.83, "b": 3.83, "gamma": 90.0}}}, "values": {"mean_surface_energy_J_per_m2": 1.1, "work_function_eV": [3.13, 2.93], "mean_tensile_surface_stress_averaged_over_directions_N_per_m": 3.5, "outer_atoms_move_out_from_slab_middle_A": [{"O": -0.07}, {"O": -0.05}], "moment_within_spheres_of_topmost_atoms_μB": [{"Ni": 1.24}, {"Ni": 1.24}], "their_moment_within_spheres_in_the_crystal_μB": [{"Ni": 1.28}, {"Ni": 1.25}]}, "ground_state": {"method": "r²SCAN", "program": "dft", "energy_above_hull_meV_per_atom": 10, "magnetic_order": "ferrimagnetic", "kind_of_order_is_decided_in_this_method": false}, "notes_on_the_results": {"notes": ["Another cut of this face gives 1.38 J/m², as the mean of its two sides.", "The remaining notes are on the crystal's structure and ground state.", "The crystal lies 10 meV per atom above another structure of this formula, a measured one (COD 1521522) in space group Cmce.", "The magnetic order is undecided, since most of the net moment is that of Ni spins, alone or in chains or layers, on which the other spins' couplings largely cancel, and no order was obtained that differs only in that these alternate.", "The Ni ions lie on a symmetry axis and, by a rough count from the net moment, may have their d level partly filled, and no run started from a Jahn–Teller distortion that alternates from ion to ion. So r²SCAN could have missed a gap that needs such a distortion, or an order of the orbitals or charges.", "In its magnetic order, a distortion shifts atoms by up to 0.02 Å, which is averaged out in the structure that is given."]}, "run_times": {"this_property": ["The learned potential PET-OMat, first guess at the structure, which DFT may not use (17 atoms): 10 s on 4 vCPUs (Intel Xeon).", "The learned potential PET-OMat, screening and relaxations of candidate slabs, 5 runs: from 63 s (at most 96 atoms, 1 face) to 5.8 min (at most 96 atoms, 10 faces) on 16 vCPUs, summing to 12 min.", "r²SCAN relaxation in a fixed cell, 6 runs (spin-polarised, cell with vacuum): from 2.3 min (17 atoms, 100 k-points, 5 steps) to 54 min (51 atoms, 30 k-points, 11 steps) on 16 vCPUs (AMD EPYC), summing to 3.3 h.", "r²SCAN single point, 8 runs (spin-polarised): from 63 s (17 atoms, 225 k-points, cell with vacuum) to 38 min (51 atoms, 60 k-points, cell with vacuum) on 16 vCPUs, summing to 2.2 h.", "r²SCAN single point (51 atoms, 60 k-points, spin-polarised, cell with vacuum): 75 min on 32 vCPUs (Intel Xeon).", "r²SCAN single point, with its SCF unconverged (51 atoms, 60 k-points, spin-polarised, cell with vacuum): 61 min on 16 vCPUs (AMD EPYC).", "Together these used 147 vCPU-hours.", "These runs were for 6 cuts of its faces together."]}}